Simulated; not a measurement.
{"formula": "Zn2V3O8", "space_group": "C2/m", "property": "lattice thermal conductivity", "of": {"temperature_K": 300}, "method": {"name": "the phonons' Boltzmann equation with three-phonon, four-phonon and isotope scattering but none by spins, and wave-like tunnelling between branches, on forces from r²SCAN+U", "program": "The DFT code, phono3py 4.13 and FourPhonon 1.3, with our own scripts for the force constants", "known_error": "In our test of r²SCAN near 300 K on 7 crystals with such strongly damped phonons, it was typically a factor of 1.4 from the measured value, and mostly too low. None of those was a metal or a magnet, or held hydrogen."}, "notes": ["The crystal is taken as perfectly ordered, and any mixing of its elements on one kind of site, as in a solid solution, would usually lower the conductivity, and greatly if their masses differ widely.", "The conductivity is a mean over directions, for the perfect lattice as it is at 0 K, whether or not that survives to this temperature.", "The force constants were fitted to the forces in 54 randomly displaced supercells, with Born charges found by perturbation theory with PBEsol+U, on the crystal as relaxed in that, with a U of 2.4 eV on V.", "The strongest bonds set the cubic forces' share, which says little of a loosely held atom.", "The carriers' medians are weighted by the heat that each mode carries, and that of the free path needn't be the product of the other two. These medians follow whichever modes still carry the heat, so more scattering can raise them.", "Branches are counted from the lowest at each wavevector.", "The phonons' mesh has 630 wavevectors, and a listed mode's share of the heat is that of all its equivalent wavevectors together. The modes nearest Γ also stand for the longer waves that the mesh misses, so their shares, and those of the lowest frequencies, depend on the mesh.", "Tunnelling between branches is in the conductivity, and is left out of the shares of the heat and of the medians.", "An element's sites are numbered in the order in which the structure lists them.", "The heat capacity and the diffusivity too are the vibrations' alone.", "Wavevectors q are in the reciprocal axes of the conventional cell.", "The remaining notes are on the crystal's structure and ground state.", "r²SCAN+U can choose the wrong magnetic order, or give one to a crystal that really has none.", "A U can give moments to a compound with one d electron that really has none, as it does the metal SrVO₃, and VO₂, whose ions really pair."], "caution": "Some of these results are doubtful; see the notes after them.", "values": {"conductivity_W_per_m_K": 5.0, "conductivity_by_axis_W_per_m_K": {"a": 4.1, "b": 4.4, "c": 6.3}, "principal_conductivities_W_per_m_K": [4.1, 4.4, 6.4], "isotopically_pure_conductivity_W_per_m_K": 5.0, "conductivity_in_100_nm_grains_W_per_m_K": 3.4, "conductivity_by_axis_within_one_100_nm_grain_W_per_m_K": {"a": 2.6, "b": 3.4, "c": 4.2}, "frequency_below_which_heat_is_carried_in_100_nm_grains_cm-1": {"50%": 79, "90%": 294}, "percent_of_heat_by_the_lowest_three_branches_in_100_nm_grains": 71, "lattice_thermal_diffusivity_mm2_per_s": 1.7, "isochoric_heat_capacity_MJ_per_m3_K": 2.94, "heat_carriers": {"median_free_path_nm": 37, "median_speed_km_per_s": 3.7, "median_lifetime_ps": 8.1, "percent_of_heat_capacity_that_carries_half_the_heat": 0.34}, "frequency_below_which_heat_is_carried_cm-1": {"50%": 61, "90%": 223}, "percent_of_heat_by_frequency_cm-1": {"0 to 50": 35, "50 to 100": 42, "100 to 150": 7, "150 to 200": 4, "200 to 250": 3, "250 to 300": 2, "300 to 350": 2, "over 350": 5}, "percent_of_heat_by_branch": {"1": 24, "2": 31, "3": 26, "4": 1, "5": 1, "6": 1, "7 to 39": 15}, "modes_that_carry_the_most_heat": [{"branch": 1, "at": "q = (0, 0, 1/9)", "equivalent_wavevectors": 2, "frequency_cm-1": 27, "speed_km_per_s": 4.4, "lifetime_ps": 77, "percent_of_heat": 6.1}, {"branch": 3, "at": "q = (0, 0, 1/9)", "equivalent_wavevectors": 2, "frequency_cm-1": 61, "speed_km_per_s": 7.6, "lifetime_ps": 21, "percent_of_heat": 5.1}, {"branch": 2, "at": "q = (1/5, 0, 0)", "equivalent_wavevectors": 2, "frequency_cm-1": 17, "speed_km_per_s": 3.0, "lifetime_ps": 130, "percent_of_heat": 4.2}, {"branch": 3, "at": "q = (1/5, 0, 0)", "equivalent_wavevectors": 2, "frequency_cm-1": 47, "speed_km_per_s": 6.8, "lifetime_ps": 22, "percent_of_heat": 3.6}, {"branch": 3, "at": "q = (0, 1/7, 0)", "equivalent_wavevectors": 2, "frequency_cm-1": 59, "speed_km_per_s": 6.8, "lifetime_ps": 16, "percent_of_heat": 3.4}, {"branch": 3, "at": "q = (1/5, 0, −1/9)", "equivalent_wavevectors": 2, "frequency_cm-1": 65, "speed_km_per_s": 7.3, "lifetime_ps": 16, "percent_of_heat": 3.2}, {"branch": 1, "at": "q = (1/5, 1/7, 0)", "equivalent_wavevectors": 4, "frequency_cm-1": 38, "speed_km_per_s": 3.7, "lifetime_ps": 27, "percent_of_heat": 2.6}, {"branch": 2, "at": "q = (1/5, 0, −1/9)", "equivalent_wavevectors": 2, "frequency_cm-1": 34, "speed_km_per_s": 3.7, "lifetime_ps": 38, "percent_of_heat": 2.0}], "heat_capacity_weighted_anharmonic_linewidth_percent_of_frequency": 4.5, "cubic_forces_at_classical_thermal_displacements_percent_of_harmonic": 16, "four_phonon_percent_of_heat_carrying_phonons_scattering": 10, "tunnelling_percent_of_conductivity": 14}, "structure": {"cell": {"a": 9.859, "b": 5.848, "c": 4.905, "beta": 102.15}, "sites": [["Zn", "4i", 0.2892, 0, 0.9081], ["V", "2a", 0, 0, 0], ["V", "4h", 0, 0.2655, 0.5], ["O", "4i", 0.0997, 0, 0.356], ["O", "4i", 0.3948, 0, 0.6152], ["O", "8j", 0.1189, 0.2281, 0.8552]], "relaxed_in": "r²SCAN+U (U = 1 eV on V)", "starting_structure": "a calculated one from the Alexandria database"}, "ground_state": {"method": "r²SCAN+U", "program": "dft", "energy_above_hull_meV_per_atom": 46, "magnetic_order": "antiferromagnetic"}, "notes_on_the_results": {"notes": ["The direction of the lowest principal value lies 3° from a.", "The forces are those of the antiferromagnetic state that was calculated, at 0 K. Its spins or orbitals then have less symmetry than the crystal, so the fit averages the force constants over their domains, and misses the harmonic forces by 1.3%. Heat that the spins carry is left out, and so is their scattering of phonons. That scattering would lower the lattice's part, above all where the spins are disordered. In our test at 300 K, MnF₂, MnO and MnTe, and NiO and Fe₂O₃ with a U, came out at 0.7 to 1.4 times their measured conductivities, but Cr₂O₃ at 3.4 times.", "The conductivity would be 10% higher without four-phonon scattering, and unchanged in the relaxation-time approximation.", "Our own correction for the longest sound waves, which phono3py's mesh samples poorly, gives 16% of the conductivity.", "The grains' walls are taken to scatter every phonon. The conductivity in grains includes 0.70 W/(m K) of tunnelling, which was calculated again with the walls' scattering added to the modes' widths. The values by axis within one grain include tunnelling.", "Tunnelling isn't calculated again for the mean values without four-phonon scattering and with one isotope of each element, but is held at 0.70 W/(m K).", "By the fitted force constants, the lowest optical mode at Γ is 127 cm⁻¹, with 96% of its kinetic energy on Zn; and the lowest mode of the waves that double the cell, at the zone-boundary point q = (1, 0, 0), is 50 cm⁻¹, moving the atoms mostly along c, with 38% of its kinetic energy on V (26% on V2 and 12% on V1), 37% on Zn and 25% on O. A mode can be low because its atoms are heavy, so these shares needn't show which atom is held most loosely.", "At 300 K its phonons are strongly damped. Heat then also shifts their frequencies, which is left out, and can change the value by a third or more.", "A separate calculation of its harmonic spectrum, by frozen waves, found no imaginary mode at its own wavevectors.", "The remaining notes are on the crystal's structure and ground state.", "Another structure of this formula, one from the Materials Project in space group P31c, lies 18 meV per atom below the crystal."]}, "run_times": {"this_property": ["Drawing of randomly displaced supercells: 3 s on 4 vCPUs (AMD EPYC).", "r²SCAN+U single point, 58 runs (spin-polarised): from 50 s (78 atoms, 2×2×2 k-mesh) to 4.5 min (130 atoms, 12 k-points) on 16 vCPUs (AMD EPYC), summing to 2.2 h.", "PBEsol+U single point, 2 runs (26 atoms, 32 k-points, spin-polarised): 22 to 29 s each on 4 vCPUs (AMD EPYC).", "PBEsol+U single point (26 atoms, 160 k-points, spin-polarised): 28 s on 16 vCPUs (AMD EPYC).", "PBEsol+U search for the lowest filling of the orbitals (26 atoms, 12 k-points, spin-polarised, light settings): 2.3 min on 4 vCPUs (AMD EPYC).", "PBEsol+U relaxation (26 atoms, 32 k-points, spin-polarised, 7 steps): 16 s on 16 vCPUs (AMD EPYC).", "PBEsol+U single point with band energies, 3 runs (26 atoms, 160 k-points, spin-polarised): from 25 s (bands at 15 k-points) to 37 s (bands at 143 k-points) on 16 vCPUs (AMD EPYC), summing to 90 s.", "PBEsol+U DFPT permittivity and Born charges with their ground state (26 atoms, 80 k-points, 320-point k-mesh for the field's response in a reduced basis, spin-polarised): 18 min on 32 vCPUs (AMD EPYC).", "phono3py and FourPhonon, phonon Boltzmann transport with three-phonon scattering and randomly sampled four-phonon processes, after a fit of force constants to given forces (13 atoms, 630 three-phonon q-points): 6.3 min on 16 vCPUs (Intel Xeon).", "Together these used 48 vCPU-hours."]}}